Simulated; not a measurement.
{"formula": "Mg2CoCr3S8", "space_group": "R-3m", "property": "surface energy and band edges", "of": {"face": "(1 0 -1 1)", "terminations": ["2 S (out of 3 S), with Mg at 0.82 Å beneath it as cut", "S (out of 3 S), with S at 0.13 Å beneath it as cut"]}, "method": {"name": "r²SCAN on a slab, with HSE06 for the band edges that are marked so", "program": "dft"}, "notes": ["Those differ slightly, which adds to the error of any difference between the runs, and can by itself fail a check.", "The cut shares one plane's atoms unevenly between the two sides, and a face that ends in a whole plane can have very different values.", "The cut breaks 9.1 Cr–S (2.40 to 2.42 Å), 4.6 Mg–S (2.43 Å) and 2.3 Co–S (2.32 Å) bonds per nm², for the two new faces together.", "The slab's two sides differ, so its energy and stress are their means, and any pair of numbers is in the order of the terminations.", "The slab is bare and stoichiometric. A learned potential (PET-OMat) chose its cut and starting positions, from which r²SCAN relaxed it, with its middle held.", "The remaining notes are on the crystal's structure and ground state.", "r²SCAN can choose the wrong magnetic order, or give one to a crystal that really has none."], "caution": "Some of these results are doubtful; see the notes after them.", "values": {"mean_surface_energy_J_per_m2": null, "ionisation_energy_eV": null, "electron_affinity_eV": null}, "structure": {"cell": {"a": 7.137, "c": 17.413}, "sites": [["Mg", "6c", 0, 0, 0.3748], ["Co", "3a", 0, 0, 0], ["Cr", "9d", 0.5, 0, 0.5], ["S", "6c", 0, 0, 0.2374], ["S", "18h", 0.146, 0.854, 0.0841]], "relaxed_in": "r²SCAN", "starting_structure": "a calculated one from the Materials Project", "slab": {"atoms": 84, "thickness_A": 17.5, "surface_cell": {"a": 7.14, "b": 12.32, "gamma": 90.0}}}, "ground_state": {"method": "r²SCAN", "program": "dft", "energy_above_hull_meV_per_atom": 37, "magnetic_order": "antiferromagnetic"}, "notes_on_the_results": {"notes": ["The slab, or the cell that it's set against, may not have kept the crystal's state of spins and orbitals, since the slab has under a quarter of that cell's gap. So its figures are unreliable, and none is given as a value.", "The remaining notes are on the crystal's structure and ground state.", "Without a U, the gap in r²SCAN of a compound with moments on an open d shell can be several times too narrow."], "on_the_method": {"known_error": "None applies, since it gives no value."}}, "run_times": {"this_property": ["The learned potential PET-OMat, first guess at the structure, which DFT may not use (28 atoms): 13 s on 4 vCPUs (AMD EPYC).", "The learned potential PET-OMat, screening and relaxations of candidate slabs, 4 runs: from 80 s (at most 96 atoms, 1 face) to 10 min (at most 200 atoms, 6 faces) on 16 vCPUs (AMD EPYC), summing to 18 min.", "r²SCAN single point, 23 runs (spin-polarised): from 51 s (28 atoms, 56 k-points) to 32 min (112 atoms, 32 k-points, cell with vacuum) on 16 vCPUs (Intel Xeon), summing to 2.8 h.", "r²SCAN single point, 3 runs (28 atoms, spin-polarised): from 41 s (3×3×3 k-mesh) to 93 s (30 k-points) on 4 vCPUs (Intel Xeon), summing to 3.8 min.", "r²SCAN single point (28 atoms, 416 k-points, spin-polarised): 9 s on one H100 GPU.", "r²SCAN single point (56 atoms, 64 k-points, spin-polarised, cell with vacuum): 14 min on 16 vCPUs (Intel Xeon).", "r²SCAN relaxation in a fixed cell, 10 runs (spin-polarised, cell with vacuum): from 3.1 min (56 atoms, 6 k-points, 7 steps) to 16 min (84 atoms, 18 k-points, 5 steps) on 16 vCPUs (Intel Xeon), summing to 77 min.", "r²SCAN single point with band energies, 2 runs (112 atoms, bands at 14 k-points, spin-polarised, cell with vacuum): 12 min (8 k-points) and 20 min (12 k-points) on 16 vCPUs (Intel Xeon).", "r²SCAN single point with band energies (28 atoms, 16 k-points, bands at 1 k-point, spin-polarised): 33 s on 4 vCPUs (Intel Xeon).", "HSE06 single point with band energies (28 atoms, 16 k-points, bands at 2 k-points, spin-polarised): 1.9 min on 16 vCPUs (Intel Xeon).", "HSE06 single point, 3 runs (56 atoms, 6 k-points, spin-polarised, cell with vacuum): 16 to 25 min each on 16 vCPUs (Intel Xeon), summing to 57 min.", "HSE06 single point (84 atoms, 6 k-points, spin-polarised, cell with vacuum): 15 min on 32 vCPUs (Intel Xeon).", "Together these used 106 vCPU-hours and 9 s of an H100.", "These runs were for 7 cuts of its faces together."]}}